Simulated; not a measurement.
{"compound": "Fe(C14H16)", "formula": "C14H16Fe", "g_per_mol": 240.1, "ligands_with_charges_guessed_from_their_bond_lengths": {"C14H16": "CC(CCc1ccc[cH-]1)c1ccc[cH-]1, bound by 10 C"}, "crystal": "The start is a measured structure (at 223 K, Huber et al., 2008, doi:10.1021/om800339c; COD 4071724). As it's used here, it's in P2_1/c and is made of molecules, with 4 C14H16Fe in a primitive cell.", "method": "Plane-wave PAW DFT in VASP 6.6.1, at 520 eV, without spin–orbit coupling. rev-vdW-DF2 relaxed the crystal, with its cell and in its starting symmetry unless a mode at Γ proved clearly unstable, and the free molecule. r²SCAN-D4, r²SCAN+rVV10 and, in all but the dearest crystals, PBE0-D4 are single points on those structures. The compound is taken to stay this crystal and to evaporate whole: melting, other crystal forms, the loss of a ligand and decomposition weren't calculated, so a value doesn't show that it can be sublimed. Each molecule is in a cube that keeps it over 9 Å from its images, with a dipole correction. The crystal's k-mesh is 2×2×1 for its energies, in a primitive cell of 7.6×9.6×15.2 Å, and repeats over at least 10.5 Å for its relaxation. PBE0's exact exchange is cut off at 7 Å in both phases. No larger or smaller molecule was tried in the vapour. Every method shares rev-vdW-DF2's harmonic vibrations. The crystal has no thermal expansion or disorder, which overstates the entropy of sublimation and the pressure. The gas is ideal, with one conformer and any mirror image. Above its melting point the real pressure is the liquid's, which is lower. The vibrations come from finite differences, of 0.007 Å in the gas and 0.007 Å in the crystal, in a cell of 248 atoms at one k-point, with Phonopy and no dipole–dipole correction. Imaginary modes count as real, and none as under 8 cm⁻¹. By our own approximation, each group that can turn has a weak further spring, so that its entropy tends to a free rotor's and doesn't grow without limit.", "known_errors": ["In a check against measurements, rev-vdW-DF2 met our marks for enthalpies and temperatures, but missed our mark for changes between like compounds. They're mostly halides, carbonyls, cyclopentadienyls and β-diketonates, with no amide or alkoxide. Some vibrations, single points and gases' shapes were redone after its first scores.", "On 69 measured crystals the enthalpy's mean error was 13% in rev-vdW-DF2, 13% in r²SCAN-D4, 19% in r²SCAN+rVV10 and 11% in PBE0-D4, with biases of +8%, +3%, +17% and +3%. Part of that is the measurements', as two of one compound differ by 13% on average, in the 39 that have several. In rev-vdW-DF2 the change between 92 like pairs was off by 14 kJ/mol (81% of its mean size), with the right sign in 40 of the 53 changes of 10 kJ/mol or more.", "On 29, the kelvins at which a measured pressure is reached were off by 8%, 12%, 8% and 12%, in that order of methods, and the pressures by a mean 1.0, 1.6, 1.0 and 1.7 powers of ten. For the 16 metal-organics, hypothetical packings included, log10 of the calculated pressure over the measured one averaged +1.2, +1.9, +0.1 and +2.4, and 9 M(acac)3's entropies of sublimation were 12 to 20% too high, which r²SCAN+rVV10's high enthalpies offset.", "Hypothetical packings were off by 24% in 25 enthalpies and 15% in 6 temperatures, in rev-vdW-DF2. The worst temperature, ZrBr4's, was off by -44%.", "A second DFT program, our DFT code, repeated 44 early crystals' static energies on the same structures. It differed by a mean 1.5% in r²SCAN+rVV10, but was always lower in rev-vdW-DF2: by 4 to 7% for compounds with carbon, and by up to 18% for halides.", "In small crystals, 680 eV (six tested) or finer grids (five) moved the static energies by 0.6% at most. Another 3 Å on the least vacuum and the mesh's least repeat (eleven) moved them by up to 0.3%, or 2% in SbI3. A larger cell for the vibrations moved six crystals' entropies by up to 1.6%, and their lowest optical modes by up to 7%, but in 39 whose first cell had forces of over 0.04 eV/Å it moved the entropy by up to 6%, and in 17 of those a low mode by 10 to 58%. ", "For a random 30 early molecules of over 35 atoms, a longer search of the gas's shapes, from another seed, gained at most 0.6 kJ/mol (0.3% of the static energy). "], "spin": {"net_unpaired_electrons": "0", "about": "No other spin of the crystal's own molecule was calculated."}, "sublimation": [{"change": "Fe(C14H16), crystal → Fe(C14H16), gas", "static_energy_kJ_per_mol": {"rev-vdW-DF2": 99.9, "r²SCAN-D4": 91.7, "r²SCAN+rVV10": 105.9, "PBE0-D4": 89.0, "range": "16.9 kJ/mol, 17% of their mean size"}, "enthalpy_at_298_K_kJ_per_mol": {"rev-vdW-DF2": 94.2, "r²SCAN-D4": 85.9, "r²SCAN+rVV10": 100.2, "PBE0-D4": 83.3, "range": "16.9 kJ/mol, 19% of their mean size"}, "entropy_at_298_K_and_1_bar_J_per_mol_K": 209, "zero_point_change_kJ_per_mol": -3.8}], "vapour_pressure_over_the_crystal": {"°C": [25, 75, 125], "log10_Pa": {"r²SCAN-D4": [0.8, 3.0, 4.6], "r²SCAN+rVV10": [0.9, 2.7], "PBE0-D4": [1.3, 3.4, 4.9]}, "K_at_which_it_is_133_Pa_(1_Torr)": {"rev-vdW-DF2": 358, "r²SCAN-D4": 326, "r²SCAN+rVV10": 381, "PBE0-D4": 316, "range": "65 K, 19% of their mean size"}}, "parts_of_the_first_static_energy_kJ_per_mol": {"parting_the_rigid_molecules_in_rev-vdW-DF2": 100.8, "their_relaxing_in_the_gas_in_rev-vdW-DF2": -0.9, "the_D4_term_of_r²SCAN-D4": 57.9, "the_D4_term_of_PBE0-D4": 94.1}, "in_rev-vdW-DF2": {"mean_bonds_Å": {"measured": {"Fe–C": 2.031}, "relaxed_crystal": {"Fe–C": 2.029}, "gas": {"Fe–C": 2.027}}, "crystal": {"density_g_per_cm3": 1.496, "short_contacts_between_molecules_Å": {"C···H": 2.55, "H···H": 2.22, "C···C": 3.59, "Fe···C": 4.21}, "lowest_optical_modes_at_Γ_cm-1": "35 35 43 47 48 48 53 54 63 63 65 71", "space_group": "P2_1/c", "hall_symbol": "-P 2ybc", "cell_Å_and_degrees": [9.575, 7.582, 15.679, 90.0, 110.472, 90.0], "fractional_sites": "Fe 0.8023 0.4111 0.8328; C 0.7688 0.6349 0.5686; C 0.6183 0.3961 0.6086; C 0.6153 0.2192 0.6559; C 0.7749 0.4773 0.6317; C 0.6685 0.3271 0.9014; C 0.7884 0.2048 0.9134; C 0.8804 0.6602 0.8714; C 0.0019 0.5410 0.8823; C 0.5874 0.3429 0.8054; C 0.7804 0.1446 0.8251; C 0.7840 0.6548 0.7777; C 0.9803 0.4629 0.7952; C 0.6570 0.2312 0.7574; C 0.8445 0.5311 0.7300; H 0.7193 0.5954 0.4966; H 0.8811 0.6882 0.5807; H 0.6998 0.7422 0.5807; H 0.5714 0.3750 0.5343; H 0.5441 0.4920 0.6250; H 0.6916 0.1254 0.6402; H 0.5016 0.1637 0.6259; H 0.8477 0.3744 0.6191; H 0.6443 0.3973 0.9553; H 0.8720 0.1663 0.9781; H 0.8627 0.7389 0.9248; H 0.0922 0.5131 0.9461; H 0.4942 0.4317 0.7734; H 0.8579 0.0546 0.8106; H 0.6792 0.7260 0.7485; H 0.0499 0.3621 0.7806"}, "gas": {"Fe(C14H16)": {"search": "The learned potential OrbMol-v2 relaxed 16 shaken starts, with any groups turned, and no other isomer tried. DFT relaxed the shape that it has in the crystal's start, and the potential's lowest. They ended within 0.3 kJ/mol.", "ligand_atoms_at_bonding_distance": "Fe has 10 C", "dipole_D": 0.69, "symmetry_within_0.3_Å": {"symmetry_number": 1, "is_chiral": true}, "lowest_modes_cm-1": "58 166 179 211 220 242 250 263 319 335 394 424", "structure_Å": "Fe -0.204 -0.505 0.570; C 2.550 1.892 -1.851; C 0.025 1.955 -1.667; C -1.311 1.194 -1.753; C 1.276 1.050 -1.675; C -1.923 -0.339 1.658; C -1.968 -1.505 0.826; C 1.442 -0.523 1.777; C 1.417 -1.691 0.947; C -1.726 0.801 0.812; C -1.800 -1.080 -0.532; C 1.430 0.628 0.921; C 1.394 -1.257 -0.419; C -1.631 0.350 -0.552; C 1.382 0.182 -0.448; H 2.663 2.605 -1.019; H 2.518 2.467 -2.789; H 3.446 1.253 -1.867; H 0.092 2.649 -2.524; H 0.038 2.585 -0.758; H -1.296 0.548 -2.650; H -2.123 1.926 -1.914; H 1.186 0.374 -2.547; H -2.010 -0.322 2.743; H -2.094 -2.531 1.164; H 1.453 -0.509 2.865; H 1.406 -2.722 1.292; H -1.620 1.832 1.149; H -1.758 -1.728 -1.407; H 1.411 1.664 1.256; H 1.343 -1.902 -1.295"}}}, "run_times": ["r²SCAN single point on a molecule, to choose its spin, in VASP (31 atoms): 79 s on 16 vCPUs (AMD EPYC).", "rev-vdW-DF2 relaxation of a crystal and its cell in VASP (124 atoms): 765 s on 16 vCPUs (AMD EPYC).", "rev-vdW-DF2 force constants of a crystal by finite differences in VASP, 12 runs (248 atoms): 2,475 to 7,094 s each on 32 vCPUs (AMD EPYC, Intel Xeon).", "phonons and free energies from the force constants, in Phonopy, 2 runs (124 atoms): 4 to 5 s each on 4 vCPUs (AMD EPYC, Intel Xeon).", "single points on a crystal, up to r²SCAN+rVV10, in VASP (124 atoms): 292 s on 16 vCPUs (Intel Xeon).", "single points on a crystal, up to PBE0, in VASP (124 atoms): 1,611 s on 16 vCPUs (Intel Xeon).", "rev-vdW-DF2 single point on a molecule in its crystal's shape, in VASP (31 atoms): 86 s on 16 vCPUs (AMD EPYC).", "a search of a molecule's shapes, with the learned potential OrbMol-v2 (31 atoms): 65 s on 8 vCPUs (AMD EPYC).", "rev-vdW-DF2 relaxation of a molecule in VASP, 2 runs (31 atoms): 425 to 690 s each on 16 vCPUs (AMD EPYC, Intel Xeon).", "rev-vdW-DF2 force constants of a molecule by finite differences in VASP, 4 runs (31 atoms): 1,478 to 2,446 s each on 16 vCPUs (AMD EPYC, Intel Xeon).", "single points on a molecule, up to r²SCAN+rVV10, in VASP (31 atoms): 218 s on 16 vCPUs (Intel Xeon).", "single points on a molecule, up to PBE0, in VASP (31 atoms): 184 s on 16 vCPUs (AMD EPYC)."]}